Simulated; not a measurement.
{"material": "amorphous SiO₂/largely crystalline HfO₂ with an oxide layer of 75% Sr and 25% Ho", "family": "dipole layers between amorphous silica and largely crystalline hafnia", "design": {"dopant": "Sr", "codopant": "Ho", "share": 25}, "added_cations_1e14_per_cm2": {"Ho": 1.81, "Sr": 5.44}, "method": "Learned potentials made this structure. NEP89 quenched the two films, and PET-MAD relaxed them, and then, with every mass set to 25 u, melted the middle of the stack at 5000 K, held it at 3200 K for 4.5 ps, cooled it to 1400 K in 9 ps and then to 100 K, and relaxed it. r²SCAN in our DFT code at 500 eV (PAW, Γ point, dipole correction) then relaxed it for up to 12 steps, towards 0.12 eV/Å. Atoms tagged 0 stayed where the potentials put them, and those tagged 2 moved as one body. The undoped stacks' and crystalline oxides' values were calculated beforehand in our DFT code, with the same PAW files. A threshold shift is the vacuum step of a blank, which is the same stack with a layer of HfO₂, less this stack's. The learned potential is poor for open 4f shells, so it melted Y in place of Ho, and only the DFT relaxation tells the two apart. There Ho is trivalent, with its 4f electrons held in the core, so their levels are left out of the gap.", "check_against_measurements": "This method missed its check: for six elements, differences between mean shifts were 0.32 V off, where 0.25 was allowed and predicting no change gives 0.44. That supports a large change's direction, and not its size. The other quantities are unchecked. No measured shift was compared for Ho. Measured with Sr alone, in other stacks: the most negative of five caps of unknown dose (Kirsch et al., Applied Physics Letters, 2008), whose shifts were 0.25 to 0.6 V in size (Sivasubramani et al., VLSI Symposium 2007).", "limits": "There is no silicon channel, gate metal or fixed charge, and the layer was put at the interface by hand. The potentials have no explicit long-range electrostatics. PET-MAD's energies favour large dipoles more than r²SCAN's do, so it probably exaggerates differences between layers. The slab's free faces can set its gap. The melt's height is fixed by an assumed volume for each oxide, which the added thickness mostly repeats.", "note": "This is one small glass. Its step scatters from glass to glass by 0.6 to 1.2 V, depending on the layer, so only the mean of many is a prediction. A state's shares are as our DFT code divides it among the atoms, and another division would give other shares.", "caution": "Some of these results are doubtful; see the notes after them.", "zero_of_the_shifts": "The blank only adds HfO₂ to HfO₂, which should shift nothing, yet its vacuum step lies 0.26 ± 0.05 V from that of the stack with no layer, for an unknown cause. So the zero of these shifts is unsure by about that much, and those from the blank were mostly more negative than the measured ones.", "threshold_shift_of_all_cells_V": {"mean": -0.954, "standard_error": 0.081, "cells": 128, "mean_from_the_stack_with_no_layer": -0.689}, "r2SCAN": {"vacuum_step_hafnia_less_silica_eV": -0.621, "slab_gap_eV": 4.206, "highest_filled_state_shares": {"O": 0.95, "Si": 0.0, "Hf": 0.05, "Sr": 0.0, "Ho": 0.0}, "lowest_empty_state_shares": {"O": 0.37, "Si": 0.01, "Hf": 0.61, "Sr": 0.01, "Ho": 0.0}, "threshold_shift_V": -0.113, "largest_force_left_eV_per_angstrom": 0.107, "dopants": {"Ho": {"effective_coordination_number": 5.35, "oxygen_bond_angstrom": 2.247, "share_of_its_oxygens_on_Si": 0.75, "share_of_its_oxygens_on_Hf": 0.42}, "Sr": {"effective_coordination_number": 5.25, "oxygen_bond_angstrom": 2.517, "share_of_its_oxygens_on_Si": 0.42, "share_of_its_oxygens_on_Hf": 0.65}}, "Si_O_Si_bridges": 41, "oxygens_on_one_Si": 14, "O_O_bonds": 0}, "structure_from_the_learned_potentials": {"cell_angstrom": [10.5, 10.5, 29.0], "elements": "O O Si O O O O O O O Si O O O Si Si O O Si Si O O Si Si O O Si O Si Si O Si Si Si Si Si O Si Si O Si O Si O O O O O Si O O O O O O Si O O O O O O O Si O O Si O O O O O O Hf Hf Hf O O O Hf O O O O O Hf O O O Hf Hf Hf O O O Hf O O O O O Hf O O O O O O O Hf O O O O Hf O Hf O O Hf Hf O O O Hf O O O O O Hf O Hf Hf Hf Hf O Hf O O O Hf O Hf Sr O Sr Sr Ho Sr O O O Sr O O Ho O Sr O O", "tags": "10100010110100101111011010000011100011111111101011110000100000100001011122112221211122111112122221211212212122121111121221112222222111121112222111111111111111111", "positions_angstrom": [[8.559, 8.792, 10.028], [10.096, 2.97, 6.046], [1.148, 9.842, 11.184], [10.276, 7.886, 8.169], [8.275, 9.634, 7.526], [0.673, 5.413, 7.288], [8.524, 5.032, 10.346], [6.567, 9.819, 5.381], [1.439, 6.133, 9.653], [0.694, 0.803, 11.774], [7.968, 6.648, 6.395], [4.861, 6.218, 14.426], [10.433, 0.871, 7.59], [6.603, 4.826, 8.387], [6.03, 5.147, 14.795], [10.237, 1.318, 6.036], [6.893, 4.74, 13.394], [9.704, 2.352, 13.269], [9.706, 1.474, 11.921], [1.799, 4.957, 10.776], [8.426, 7.992, 5.539], [9.296, 3.538, 15.59], [6.064, 3.57, 12.394], [3.906, 7.888, 7.945], [2.319, 5.588, 12.153], [9.047, 0.356, 5.411], [1.273, 0.52, 8.422], [5.052, 3.951, 6.565], [8.095, 9.594, 5.913], [8.754, 8.41, 8.478], [6.465, 3.719, 10.829], [4.008, 9.793, 10.743], [3.203, 2.285, 9.722], [2.573, 0.771, 5.882], [4.541, 2.48, 7.016], [5.128, 10.182, 6.046], [2.62, 9.305, 11.533], [2.253, 0.881, 15.146], [8.917, 9.033, 11.585], [8.678, 0.16, 11.968], [6.876, 5.071, 9.988], [5.272, 3.76, 15.177], [10.434, 2.87, 14.656], [2.863, 3.753, 10.343], [8.207, 0.095, 14.929], [2.347, 10.496, 7.317], [3.714, 0.902, 10.487], [4.578, 6.407, 7.796], [9.557, 3.808, 10.057], [0.348, 4.217, 10.955], [6.244, 6.373, 10.577], [9.191, 2.342, 10.667], [7.896, 7.128, 7.964], [5.435, 1.147, 6.728], [3.135, 2.264, 6.22], [9.962, 4.317, 7.008], [6.444, 2.104, 12.902], [4.354, 2.448, 8.623], [2.32, 7.533, 7.706], [6.473, 6.124, 6.038], [8.878, 5.3, 6.285], [1.109, 0.936, 5.201], [4.068, 8.712, 9.44], [0.96, 6.769, 8.182], [9.624, 3.639, 8.455], [4.681, 8.892, 6.931], [5.628, 5.337, 7.188], [1.76, 1.895, 9.089], [3.78, 10.468, 5.122], [0.044, 8.797, 11.787], [0.742, 1.566, 15.274], [0.998, 9.927, 9.571], [5.66, 5.626, 21.867], [6.914, 2.124, 23.449], [8.14, 3.584, 17.274], [5.95, 2.041, 19.676], [8.383, 5.628, 22.054], [5.66, 2.125, 21.867], [5.622, 0.376, 23.824], [2.956, 7.475, 18.511], [5.621, 7.381, 23.823], [4.534, 0.38, 20.219], [3.05, 0.705, 16.608], [3.073, 3.636, 16.599], [0.368, 3.877, 23.815], [9.499, 7.377, 22.342], [3.294, 1.948, 14.463], [9.328, 7.233, 20.292], [9.396, 2.367, 18.059], [4.779, 2.063, 16.095], [7.299, 10.36, 16.615], [6.917, 9.123, 23.449], [6.775, 0.2, 18.959], [3.135, 2.127, 22.063], [5.663, 9.122, 21.865], [9.497, 3.877, 22.341], [0.368, 0.376, 23.816], [1.18, 4.201, 18.863], [8.384, 9.126, 22.055], [6.824, 2.06, 16.834], [9.086, 5.506, 17.921], [4.247, 7.379, 22.353], [4.518, 9.085, 18.147], [8.064, 7.375, 23.872], [2.809, 3.877, 23.875], [4.022, 5.568, 18.516], [5.621, 3.879, 23.824], [9.514, 3.847, 20.306], [8.062, 3.877, 23.867], [1.66, 9.126, 23.449], [6.78, 3.888, 19.025], [0.367, 7.376, 23.816], [4.452, 7.411, 20.235], [2.075, 9.899, 14.6], [5.632, 5.581, 19.698], [2.038, 1.806, 19.166], [0.079, 2.254, 19.661], [0.411, 5.621, 21.859], [9.457, 6.986, 15.437], [1.661, 5.624, 23.447], [6.916, 5.627, 23.448], [4.57, 2.069, 18.198], [5.54, 0.293, 15.369], [6.613, 8.45, 16.235], [9.498, 0.378, 22.343], [3.132, 9.129, 22.063], [2.808, 0.377, 23.878], [3.133, 5.628, 22.061], [0.407, 2.125, 21.861], [8.064, 0.375, 23.87], [4.249, 0.378, 22.354], [9.678, 0.621, 20.249], [8.071, 7.195, 16.868], [3.236, 0.293, 18.621], [5.837, 8.966, 19.649], [4.249, 3.879, 22.352], [1.143, 6.813, 18.877], [3.06, 3.678, 18.548], [4.495, 3.724, 20.219], [0.41, 9.122, 21.861], [8.381, 2.126, 22.055], [1.662, 2.126, 23.447], [2.807, 7.377, 23.876], [10.25, 5.636, 19.678], [9.058, 5.885, 13.167], [4.551, 4.049, 12.537], [0.784, 5.54, 16.512], [4.51, 6.799, 11.935], [6.652, 0.1, 13.323], [4.217, 8.574, 15.517], [6.715, 7.214, 18.949], [7.057, 5.474, 16.02], [0.942, 4.104, 14.355], [10.188, 9.277, 14.873], [5.187, 9.541, 11.808], [2.631, 7.242, 16.629], [3.172, 4.226, 14.114], [8.866, 9.076, 17.257], [10.26, 9.1, 19.312], [8.181, 8.224, 12.721], [2.064, 9.308, 18.925]]}, "structure_after_r2SCAN": {"cell_angstrom": [10.5, 10.5, 29.0], "elements": "O O Si O O O O O O O Si O O O Si Si O O Si Si O O Si Si O O Si O Si Si O Si Si Si Si Si O Si Si O Si O Si O O O O O Si O O O O O O Si O O O O O O O Si O O Si O O O O O O Hf Hf Hf O O O Hf O O O O O Hf O O O Hf Hf Hf O O O Hf O O O O O Hf O O O O O O O Hf O O O O Hf O Hf O O Hf Hf O O O Hf O O O O O Hf O Hf Hf Hf Hf O Hf O O O Hf O Hf Sr O Sr Sr Ho Sr O O O Sr O O Ho O Sr O O", "tags": "10100010110100101111011010000011100011111111101011110000100000100001011122112221211122111112122221211212212122121111121221112222222111121112222111111111111111111", "positions_angstrom": [[8.429, 8.713, 10.007], [10.096, 2.97, 6.046], [1.017, 9.82, 11.188], [10.276, 7.886, 8.169], [8.275, 9.634, 7.526], [0.673, 5.413, 7.288], [8.394, 4.833, 10.422], [6.567, 9.819, 5.381], [1.336, 6.136, 9.662], [0.486, 0.766, 11.752], [7.968, 6.648, 6.395], [4.374, 6.048, 14.177], [10.433, 0.871, 7.59], [6.603, 4.826, 8.387], [5.486, 4.958, 14.615], [10.237, 1.318, 6.036], [6.428, 4.551, 13.286], [9.218, 2.306, 13.044], [9.458, 1.352, 11.785], [1.656, 4.894, 10.707], [8.426, 7.992, 5.539], [8.804, 3.429, 15.371], [5.694, 3.373, 12.261], [3.906, 7.888, 7.945], [2.107, 5.499, 12.112], [9.047, 0.356, 5.411], [1.273, 0.52, 8.422], [5.052, 3.951, 6.565], [8.095, 9.594, 5.913], [8.754, 8.41, 8.478], [6.205, 3.611, 10.732], [3.892, 9.773, 10.722], [3.184, 2.304, 9.705], [2.573, 0.771, 5.882], [4.541, 2.48, 7.016], [5.128, 10.182, 6.046], [2.504, 9.302, 11.506], [1.707, 0.722, 14.749], [8.799, 8.928, 11.555], [8.47, 0.037, 11.876], [6.771, 4.966, 10.01], [4.685, 3.598, 14.983], [9.945, 2.772, 14.435], [2.792, 3.823, 10.172], [7.823, -0.05, 14.861], [2.347, 10.496, 7.317], [3.668, 0.893, 10.469], [4.578, 6.407, 7.796], [9.46, 3.672, 10.033], [0.271, 4.056, 10.885], [6.236, 6.283, 10.669], [9.054, 2.164, 10.46], [7.896, 7.128, 7.964], [5.435, 1.147, 6.728], [3.135, 2.264, 6.22], [9.962, 4.317, 7.008], [6.134, 1.926, 12.752], [4.354, 2.448, 8.623], [2.32, 7.533, 7.706], [6.473, 6.124, 6.038], [8.878, 5.3, 6.285], [1.109, 0.936, 5.201], [4.002, 8.685, 9.431], [0.96, 6.769, 8.182], [9.624, 3.639, 8.455], [4.681, 8.892, 6.931], [5.628, 5.337, 7.188], [1.751, 1.895, 9.076], [3.78, 10.468, 5.122], [-0.077, 8.728, 11.69], [0.243, 1.454, 15.008], [0.956, 9.935, 9.562], [4.904, 5.343, 21.49], [6.158, 1.841, 23.071], [7.535, 3.37, 17.004], [5.249, 1.796, 19.334], [7.627, 5.345, 21.676], [4.904, 1.842, 21.489], [4.866, 0.092, 23.446], [2.305, 7.225, 18.071], [4.865, 7.098, 23.445], [3.807, 0.091, 19.84], [2.526, 0.465, 16.185], [2.404, 3.415, 16.235], [-0.388, 3.594, 23.437], [8.743, 7.094, 21.964], [2.773, 1.77, 14.085], [8.635, 6.948, 19.917], [8.723, 2.027, 17.688], [4.239, 1.817, 15.751], [6.75, 10.147, 16.439], [6.16, 8.84, 23.071], [6.076, -0.053, 18.635], [2.379, 1.844, 21.685], [4.907, 8.839, 21.487], [8.741, 3.594, 21.963], [-0.388, 0.093, 23.438], [0.502, 3.914, 18.522], [7.628, 8.843, 21.677], [6.202, 1.858, 16.559], [8.433, 5.227, 17.656], [3.491, 7.096, 21.975], [3.862, 8.818, 17.76], [7.308, 7.092, 23.494], [2.053, 3.594, 23.497], [3.335, 5.294, 18.122], [4.865, 3.596, 23.446], [8.815, 3.56, 19.926], [7.306, 3.594, 23.489], [0.903, 8.842, 23.071], [6.09, 3.624, 18.722], [-0.389, 7.093, 23.438], [3.725, 7.149, 19.848], [1.47, 9.753, 14.195], [4.913, 5.308, 19.329], [1.338, 1.504, 18.747], [-0.612, 1.962, 19.294], [-0.346, 5.338, 21.481], [8.855, 6.757, 15.298], [0.905, 5.341, 23.07], [6.16, 5.344, 23.07], [3.907, 1.813, 17.831], [5.079, 0.081, 15.052], [6.056, 8.26, 15.946], [8.742, 0.094, 21.965], [2.376, 8.846, 21.685], [2.052, 0.094, 23.5], [2.377, 5.345, 21.684], [-0.349, 1.842, 21.483], [7.308, 0.092, 23.492], [3.492, 0.094, 21.976], [8.951, 0.346, 19.88], [7.437, 6.976, 16.699], [2.574, 0.038, 18.196], [5.122, 8.7, 19.306], [3.493, 3.596, 21.974], [0.522, 6.535, 18.535], [2.373, 3.395, 18.163], [3.77, 3.453, 19.847], [-0.347, 8.839, 21.483], [7.624, 1.843, 21.677], [0.905, 1.843, 23.069], [2.051, 7.094, 23.498], [9.618, 5.356, 19.36], [8.58, 5.695, 13.054], [4.155, 3.74, 12.354], [0.151, 5.301, 16.233], [4.272, 6.703, 11.742], [6.41, -0.046, 13.2], [3.654, 8.407, 15.145], [6.016, 6.948, 18.622], [6.446, 5.252, 15.882], [0.44, 4.003, 14.086], [9.704, 9.002, 14.854], [5.038, 9.4, 11.777], [2.001, 6.996, 16.192], [2.693, 4.077, 13.881], [8.236, 8.833, 17.113], [9.677, 8.818, 19.053], [8.088, 8.132, 12.714], [1.36, 9.062, 18.306]]}, "notes_on_the_results": {"known_limit": "Where our DFT code holds a lanthanide's 4f shell in the core, it uses pslibrary's PAW files with an added f projector. That projector was set by agreement with VASP, so a repeat in VASP isn't wholly independent. "}, "run_times": ["melt and quench of 2 cells with the learned potential PET-MAD, 64 runs (161 atoms): 2,515 to 6,656 s each on 4 vCPUs (AMD EPYC, Intel Xeon).", "r²SCAN relaxation in our DFT code, 128 runs (161 atoms): 128 to 1,848 s each on 16 vCPUs (AMD EPYC, Intel Xeon).", "HSE06 single point in our DFT code, 4 runs (161 atoms): 502 to 836 s each on 16 vCPUs (AMD EPYC, Intel Xeon)."]}